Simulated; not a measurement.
{"formula": "Sr3Ta2O2N4", "space_group": "I4/mmm", "property": "optical response and colour of a metal", "method": {"name": "r²SCAN", "program": "our DFT code", "known_error": "In our tests on 21 metals, its reflectance near 633 nm missed the measured one by 4 percentage points in the median, but by 19 to 28 in copper, TiN and AuAl₂, and in an earlier test by 38 in VN."}, "notes": ["The spectrum is that of independent particles, without local fields or spin–orbit coupling. The free electrons' damping isn't calculated, but taken as 0.1 eV. The transitions between bands are smeared by 0.1 eV, and their lifetimes, which would smooth peaks and dips, are left out.", "A reflectance is a flat surface's at normal incidence, and the colour is that of its mirror reflection in daylight. They and ε are means over polarisations. The film is free-standing and has that mean ε, and the sunlight is AM1.5G. The sphere is far smaller than the wavelength, and a value for a range is a mean over photon energy. The dip is the lowest clear local minimum from 390 to 750 nm, and its place is only rough."], "caution": "Some of these results are doubtful; see the notes after them.", "values": {"unscreened_plasma_energy_of_free_electrons_eV": null, "polarisation_of_plasmon_and_onset": "none, as they are those of the mean ε", "lowest_plasmon_eV": null, "interband_onset_eV": 1.28, "reflectance_percent": {"450 nm": 28, "550 nm": 23, "633 nm": 23, "650 nm": 23}, "permittivity_at_633_nm": {"ε1": 7.1, "ε2": 2.6}, "dip_in_reflectance": {"wavelength_nm": 600, "reflectance_percent": 23}, "interband_ε2": {"0.5 eV": 0.12, "0.75 eV": 0.09, "1 eV": 0.09, "1.25 eV": 0.7, "1.5 eV": 3.6, "2 eV": 2.5, "3 eV": 4.7, "5 eV": 5.1}, "colour_CIELAB": {"L*": 55, "a*": 2, "b*": -6, "C*": 7}, "sunlight_absorbed_by_an_opaque_piece_percent": 76, "daylight_through_a_10_nm_film_percent": 71, "width_of_hyperbolic_range_eV": 0.05, "absorption_of_a_small_sphere_in_water_um2_per_um3": {"400 to 700 nm": 4.8, "700 to 1350 nm": 1.6}, "mean_interband_ε2_from_800_to_2500_nm": 0.8}, "structure": {"cell": {"a": 4.048, "c": 20.429}, "sites": [["Sr", "2a", 0, 0, 0], ["Sr", "4e", 0, 0, 0.1795], ["Ta", "4e", 0, 0, 0.3961], ["O", "4e", 0, 0, 0.3026], ["N", "8g", 0, 0.5, 0.088]], "relaxed_in": "r²SCAN", "starting_structure": "a calculated one from the Alexandria database"}, "ground_state": {"method": "r²SCAN", "program": "our DFT code", "energy_above_hull_meV_per_atom": 99, "magnetic_order": "none"}, "repeats": [{"of": "a metal's optical spectrum", "report": ["Where the record gives no value, any figure that this repeat has for it isn't a value either.", "Optical spectrum by independent particles, in VASP with r²SCAN, on the structure that r²SCAN relaxed in our DFT code, without local fields or spin–orbit coupling. It takes from our DFT code what the highest bands add to ε₁. The free electrons' damping isn't calculated, but taken as 0.1 eV. VASP smears the transitions by 0.24 eV, against 0.1 in our DFT code, so more of the lowest ones' absorption can show at 0.5 eV.", "It is a semimetal, whose few free carriers depend on how the Fermi level is smeared. Their plasma energy comes out about 1.1 eV (1.4 across c and 0.1 along c), which is too rough to count as a value, and the plasmon gets none either.", "The transitions between bands give a mean ε₂ of 0.20 at 0.5 eV, 0.26 at 1 eV, 2.3 at 2 eV, 4.8 at 3 eV and 5.3 at 5 eV. Up to 8 eV, it has peaks of 3.5 at 1.7 eV and 10 at 4.3 eV. It first reaches 1 at 1.20 eV.", "At 633 nm (1.96 eV) the mean ε is 7.0 + 2.5i, which carries no surface plasmon at this wavelength, so that the quality −ε₁/ε₂ counts as 0, and a flat surface reflects 23%, as a mean over polarisations. By axis it reflects 25% across c and 18% along c, a contrast of 7 points.", "It reflects 27% at 450 nm, 24% at 550 nm and 23% at 650 nm. In daylight that is a lightness L* of 56, with a* = 0 (red is positive and green negative) and b* = −5 (yellow is positive and blue negative), for a chroma of 5.", "An opaque piece absorbs 76% of sunlight (AM1.5G), and a free film 10 nm thick, with its ε averaged over directions, would pass 70% of daylight.", "A sphere of it in water, far smaller than the wavelength, has a cross-section for absorption, in μm² for each μm³, of 5.0 from 400 to 700 nm and 1.6 from 700 to 1350 nm, as means over photon energy. Between 0.5 and 5 eV its most prominent peak is at 1.86 eV, where it is 4.3 and ε is 7.4 + 4.5i for the polarisation that absorbs most. By 5 eV it has risen further, to 56. The sphere's plasmon needs ε₁ near −3.5 and a small ε₂.", "From 800 to 2500 nm the transitions between bands give a mean ε₂ of 0.82. Within that range their ε₂ is 0.20 at 0.5 eV, 0.09 at 0.75 eV, 0.26 at 1 eV, 1.3 at 1.25 eV and 2.7 at 1.5 eV.", "From 0.3 eV, the lowest energy that is looked at, to 0.38 eV it is hyperbolic: ε₁ is negative for one polarisation and positive for another, and in both larger in size than ε₂. The loss matters least at 0.30 eV, where ε is −11 + 7.5i across c and 5.3 + 0.57i along c. Its upper end is set by the negative ε₁, and just beyond it ε is −3.4 + 3.6i across c.", "These values are from the mean of the spectra on several k-meshes, whose plasma energies are 1.1, 1.2 and 1.2 eV."]}], "notes_on_the_results": {"notes": ["In this method it is a semimetal, whose few free carriers depend on how the Fermi level is smeared. Their plasma energy comes out about 0.9 eV (1.1 across c and 0.1 along c), which is too rough to count as a value, and the plasmon gets none either.", "Up to 8 eV, the mean ε₂ of the transitions between bands has local peaks of 3.7 at 1.6 eV and 12 at 4.3 eV. It first reaches 1 at 1.28 eV.", "At 633 nm, depending on the polarisation, it reflects 25% across c and 18% along c, a contrast of 8 points by the unrounded values.", "Between 0.5 and 5 eV, a small sphere of it in water absorbs with its most prominent peak at 3.56 eV, where its cross-section for each volume is 16 μm² per μm³ and ε is 7.1 + 7.3i for the polarisation that absorbs most. By 5 eV that cross-section has risen further, to 59. The sphere's plasmon needs ε₁ near −3.5 and a small ε₂.", "From 0.3 eV, the lowest energy that is looked at, to 0.35 eV the crystal is hyperbolic: ε₁ is negative for one polarisation and positive for another, and in both larger in size than ε₂. The loss matters least at 0.30 eV, where ε is −7.2 + 4.5i across c and 4.4 + 0.48i along c. Its upper end is set by the negative ε₁, and just beyond it ε is −2.2 + 2.6i across c.", "The remaining notes are on the crystal's structure and ground state.", "The ground state's bands, in r²SCAN, touch or overlap only slightly, and that functional can close a real gap."]}, "run_times": {"this_property": ["Our DFT code, r²SCAN single point with independent-particle optics (11 atoms, 512 k-points, 121 bands, k·p interpolation between the k-points): 68 s on 4 vCPUs (Intel Xeon)."]}}